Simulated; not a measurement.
{"formula": "CuCo(SO4)2", "space_group": "P2_1/c", "property": "orbital make-up of the electronic states", "method": {"name": "r²SCAN+U (U = 2.3 eV on Co), with Löwdin's projections of the states", "program": "our DFT code", "known_error": "In our tests on eleven compounds of Cr to Ni, VASP's U, which acts on other orbitals than our DFT code's, gave the d states 1 to 9 points more of the valence edge, in one made the lowest empty state another band's, and moved the d states' centre up by up to 0.4 eV and the anion's p down by up to 0.6 in the five where those were compared, while another choice of orbitals often changes a share by 10 to 60% of itself."}, "notes": ["Our DFT code projects the states on free atoms' orbitals, made orthogonal by Löwdin's method, and our own script averages over energy, so counts and shares are approximate.", "A shell's centre is the mean energy of the middle 80% of its filled states, over all its element's atoms, and its marks are the means around their 10% and 90% points. Its count includes its share of the bonds, so a formally empty shell has one too.", "What a shell has below the lowest energy that is counted, as in the 2s bands of N, O and F, is left out, so its count can be short.", "Energies are from the valence-band top, and states are counted down to −12 eV. A shell may have gaps between its marks, so its centre is a mean and needn't be a level. Weight in a distant band can pull a mark far out, and the centre too.", "The U lowers the filled states of the shell that it acts on and raises the empty ones, so these figures depend on its size.", "The shares of the highest filled and the lowest empty state are means over any states that are degenerate with them. Those within 0.3 eV can differ, since a flatter band nearby can outweigh that state.", "The rest of the states lies in shells that aren't named, such as most elements' outer s, or in no orbital, as between the atoms. Most metals' empty p shells aren't projected on, so their neighbours' counts and shares take in part of that weight.", "The remaining notes are on the crystal's structure and ground state.", "r²SCAN+U can choose the wrong magnetic order, or give one to a crystal that really has none."], "caution": "The crystal's structure or ground state is in some doubt; see the notes after the results.", "values": {"filled_shells": {"Cu 3d": {"electrons_per_atom": 9.2, "centre_eV": -1.99, "lower_mark_eV": -4.5, "upper_mark_eV": -0.7}, "Co 3d": {"electrons_per_atom": 7.2, "centre_eV": -2.37, "lower_mark_eV": -5.3, "upper_mark_eV": -0.3}, "S 3p": {"electrons_per_atom": 1.2, "centre_eV": -7.02, "lower_mark_eV": -8.1, "upper_mark_eV": -3.6}, "O 2p": {"electrons_per_atom": 4.9, "centre_eV": -3.83, "lower_mark_eV": -8.0, "upper_mark_eV": -1.0}}, "shares_within_0.3_eV_of_the_valence_band_top_percent": {"Co 3d": 49, "O 2p": 37, "Cu 3d": 12, "the rest": 2}, "shares_within_0.3_eV_of_the_conduction_band_bottom_percent": {"Cu 3d": 66, "O 2p": 26, "S 3p": 1, "Co 3d": 1, "the rest": 6}, "shares_of_the_highest_filled_state_percent": {"O 2p": 46, "Co 3d": 42, "Cu 3d": 11, "the rest": 1}, "shares_of_the_lowest_empty_state_percent": {"Cu 3d": 68, "O 2p": 23, "S 3p": 1, "the rest": 7}}, "structure": {"cell": {"a": 4.843, "b": 8.45, "c": 7.97, "beta": 122.2}, "sites": [["Cu", "2a", 0, 0, 0], ["Co", "2d", 0.5, 0, 0.5], ["S", "4e", 0.1903, 0.1828, 0.7283], ["O", "4e", 0.1201, 0.6365, 0.9486], ["O", "4e", 0.1873, 0.1379, 0.2412], ["O", "4e", 0.2355, 0.1231, 0.915], ["O", "4e", 0.4685, 0.1316, 0.716]], "relaxed_in": "r²SCAN+U (U = 2.3 eV on Co)", "starting_structure": "a guess, made by putting other elements into another crystal's structure, and relaxing or resizing it with learned potentials"}, "ground_state": {"method": "r²SCAN+U", "program": "our DFT code", "energy_above_hull_meV_per_atom": 0, "magnetic_order": "antiferromagnetic"}, "notes_on_the_results": {"notes": ["The remaining notes are on the crystal's structure and ground state.", "The electrons with a U may settle in several states, and this is the lowest that a search found in this cell.", "The crystal has moments on Cu, which has no U, and in our tests on such compounds the gap in r²SCAN+U was typically a third of HSE06's."]}, "run_times": {"this_property": ["Our DFT code, r²SCAN+U single point with density of states (24 atoms, 60 k-points, 756-point k-mesh for the density of states, spin-polarised): 14 min on 16 vCPUs (AMD EPYC)."]}}